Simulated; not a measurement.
{"formula": "Cs2RbLaBr6", "space_group": "P2_1/c", "property": "effective masses", "method": {"name": "r²SCAN+rVV10 without spin–orbit coupling or phonons, as the bare bands' conductivity masses, averaged over each edge's carriers at 300 K", "program": "The DFT code and BoltzTraP2 26.3.1"}, "notes": ["A carrier's mass is the harmonic mean over directions.", "The distance to the next band is the least at one k-point, among the states within 0.1 eV of the edge.", "A density-of-states mass gives the effective density of states at 300 K, and can lie under the conductivity mass where a band isn't parabolic.", "Spin–orbit coupling splits a degenerate valence top, and can make the holes' density-of-states mass lighter.", "Values are capped at 50 mₑ. A heavier mass is only rough, and the interpolation's noise can make it far too light.", "Coordinates of k are in the reciprocal axes of the conventional cell.", "The remaining notes are on the crystal's structure and ground state.", "The gap of a halide in r²SCAN+rVV10 is typically 25 to 35% too narrow, by our tests."], "caution": "Some of these results are doubtful; see the notes after them.", "values": {"electron_mass_mₑ": "over 50", "electron_masses_by_direction_mₑ": {"at 14° from [10−1]": "over 50", "at 22° from [101]": "over 50", "along b": "over 50"}, "electron_density_of_states_mass_mₑ": 34, "effective_density_of_conduction_states_at_300_K_per_cm3": 4.9e+21, "conduction_bottom_at": "zone-boundary point k = (0.5, 0, 0)", "distance_to_the_next_conduction_band_eV": 0.0, "hole_mass_mₑ": 17, "hole_masses_by_direction_mₑ": {"along b": 9.6, "along a": 21, "normal to the ab plane": 41}, "hole_density_of_states_mass_mₑ": 15, "effective_density_of_valence_states_at_300_K_per_cm3": 1.5e+21, "valence_top_at": "zone-boundary point k = (0, 0.5, 0.5)", "distance_to_the_next_valence_band_eV": 0.0}, "structure": {"cell": {"a": 7.977, "b": 8.901, "c": 14.187, "beta": 122.86}, "sites": [["Cs", "4e", 0.2159, 0.0843, 0.7514], ["Rb", "2a", 0, 0, 0], ["La", "2d", 0.5, 0, 0.5], ["Br", "4e", 0.148, 0.1708, 0.4544], ["Br", "4e", 0.2816, 0.7137, 0.4456], ["Br", "4e", 0.3686, 0.0321, 0.2643]], "relaxed_in": "r²SCAN+rVV10", "starting_structure": "a calculated one from the Alexandria database"}, "ground_state": {"method": "r²SCAN+rVV10", "program": "dft", "energy_above_hull_meV_per_atom": 38, "magnetic_order": "none"}, "notes_on_the_results": {"notes": ["The conduction band comes within 0.02 eV of its bottom at the zone-boundary point k = (0, 0.5, 0.5) too.", "Electrons, whose edge lies at the zone-boundary point k = (0.5, 0, 0): 1100 mₑ at 14° from [10−1], 1900 at 22° from [101] and 2400 along b, with a harmonic mean of 1600. Their band comes within 0.02 eV of that edge at the zone-boundary point k = (0, 0.5, 0.5), where the gap counts as direct. Their density-of-states mass, with all bands and valleys, is 33.8 mₑ. Two bands meet at the edge, to within 5 meV.", "Two bands meet at the valence top, to within 5 meV.", "HSE06 puts the conduction bottom at Γ, so the electrons' masses may differ from these."], "on_the_method": {"known_error": "We have no test on bands as narrow as its electrons' and holes', whose masses depend strongly on the functional, and whose real carriers often hop as small polarons."}}, "run_times": {"this_property": ["r²SCAN+rVV10 single point with band energies, 5 runs (20 atoms, 12 k-points): from 15 s (bands at 25 k-points) to 1.9 min (bands at 320 k-points) on 16 vCPUs (Intel Xeon), summing to 4.4 min.", "r²SCAN+rVV10 single point with band energies (20 atoms, 12 k-points, bands at 2 k-points): 24 s on 4 vCPUs (Intel Xeon).", "BoltzTraP2, band interpolation and Boltzmann transport (20 atoms, 33 bands, 190 irreducible k-points): 8 s on 4 vCPUs (AMD EPYC).", "Together these used 72 vCPU-minutes."]}}